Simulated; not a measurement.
{"formula": "Ba6AgBi2I3", "space_group": "C2/m", "property": "relaxed structure and formation energy", "method": {"name": "r²SCAN+rVV10", "program": "our DFT code"}, "notes": ["A learned potential took the relaxation's first steps, and DFT finished it. No distortion of lower symmetry was looked for, except any that an order of spins or orbitals brings, so the crystal may be unstable against one.", "In our tests the cohesive energies of 22 transition metals missed by 0.4 eV per atom on average, and a compound carries its elements' errors in proportion.", "Without spin–orbit coupling, which lowers free atoms of Tl, Pb, Bi and Po, the cohesive energy is too high.", "The states at the Fermi level are averaged over about 0.1 eV.", "A label such as Ba1 counts that element's sites, in the structure's order.", "The formation energy is relative to bcc Ba, fcc Ag, rhombohedral Bi and solid I₂.", "Our list of phases has no other structure of this formula, so none was compared."], "structure": {"cell": {"a": 21.885, "b": 5.025, "c": 10.049, "beta": 105.05}, "sites": [["Ba", "4i", 0.1569, 0, 0.0898], ["Ba", "4i", 0.1732, 0, 0.5693], ["Ba", "4i", 0.5, 0, 0.7642], ["Ag", "2a", 0, 0, 0], ["Bi", "4i", 0.3383, 0, 0.6731], ["I", "2c", 0, 0, 0.5], ["I", "4i", 0.328, 0, 0.1659]], "relaxed_in": "r²SCAN+rVV10", "before_relaxation": {"source": "a calculated one from the Alexandria database", "space_group": "C2/m", "cell": {"a": 22.33, "b": 5.075, "c": 10.29, "beta": 105.67}, "sites": [["Ba", "4i", 0.1584, 0, 0.0928], ["Ba", "4i", 0.1733, 0, 0.5661], ["Ba", "4i", 0.4986, 0, 0.7677], ["Ag", "2a", 0, 0, 0], ["Bi", "4i", 0.3374, 0, 0.6731], ["I", "2c", 0, 0, 0.5], ["I", "4i", 0.3293, 0, 0.168]]}}, "values": {"formation_energy_eV_per_atom": -1.33, "energy_above_hull_meV_per_atom": 41, "cohesive_energy_eV_per_atom": 3.49, "band_gap_eV": 0.0, "states_at_fermi_level_per_eV_per_atom": 0.35, "unenhanced_sommerfeld_coefficient_mJ_per_K2_per_mol_of_atoms": 0.82, "density_g_per_cm3": 5.38, "volume_Å3_per_atom": 44.47, "magnetic_order": "antiferromagnetic", "kind_of_order_is_decided_in_this_method": true, "net_moment_μB_per_formula_unit": 0.0, "formation_energy_with_spin_orbit_eV_per_atom": -1.319, "band_gap_with_spin_orbit_eV": 0.0, "states_at_fermi_level_with_spin_orbit_per_eV_per_atom": 0.35, "dimensions_of_bonding": 3, "is_polar": false, "nearest_neighbours_Å": {"Ba–Ag": 3.32, "Ba–Bi": 3.42, "Ba–I": 3.62}, "neighbours": {"Ba1": "1 Ag at 3.32 Å, 2 Bi at 3.45 Å and 3 I (1 at 3.62 and 2 at 3.67 Å)", "Ba2": "3 Bi (2 at 3.46 and 1 at 3.49 Å) and 3 I at 3.67 Å", "Ba3": "1 Bi at 3.42 Å, 2 Ag at 3.45 Å and 3 I (1 at 3.65 and 2 at 3.66 Å)", "Ag": "6 Ba (2 at 3.32 and 4 at 3.45 Å) [octahedron, angles 87 to 93°]", "Bi": "6 Ba at 3.42 to 3.49 Å [octahedron, angles 85 to 94°]", "I1 and I2": "6 Ba at 3.62 to 3.67 Å [IBa₆ octahedron, angles 82 to 97°]"}, "lowest_mixture_of_other_formulas": [{"formula": "Ba3BiI2", "space_group": "Immm", "share_of_atoms": 0.643, "formation_energy_eV_per_atom": -1.604, "structure_is_from": "OQMD"}, {"formula": "Ba8Bi5I", "space_group": "I-4", "share_of_atoms": 0.167, "formation_energy_eV_per_atom": -1.34, "structure_is_from": "Alexandria"}, {"formula": "Ba2Ag2I", "space_group": "R-3m", "share_of_atoms": 0.119, "formation_energy_eV_per_atom": -0.83, "structure_is_from": "Alexandria"}, {"formula": "BaAg", "space_group": "Pnma", "share_of_atoms": 0.071, "formation_energy_eV_per_atom": -0.242, "structure_is_from": "the Materials Project"}], "energy_above_that_mixture_meV_per_atom": 41}, "notes_on_the_results": {"notes": ["The values with spin–orbit coupling rest on a further run, with no atom moved and the spins started along c. All the others leave it out. In our tests on six compounds, our DFT code and VASP differed by 0.01 eV per atom on average in the coupling's effect on the formation energy. The coupling's change in the states at the Fermi level is only rough, above all near a band's edge, since its tetrahedra aren't corrected for the bands' curvature.", "The hull is built from a list of measured and predicted phases of these elements, in the same method. Most of those were relaxed by a learned potential and then loosely by DFT, which in a few left the potential's cell as it was. Unlike the crystal, the competing phases and elements weren't searched for opposed orders of spins that no one atom holds, which could lower some of them.", "Through its 3 I, each Ba shares edges with 3 Ba, and corners with 9 Ba (Ba–I–Ba 82 to 180°). That count leaves out Ag and Bi.", "Each spin is spread over several atoms or lies between them. The spin density's absolute value adds up to 1.50 μB per formula unit, and the moments within atomic spheres, without their signs, to 0.42. The state that counts as parallel spins has a net moment of 1.47 μB per formula unit. DFT often gives a metal weak moments that the real one lacks, so this one's may not be real."], "on_the_method": {"known_error": "On compounds with a large volume per atom in our tests, it missed measured formation enthalpies by 0.06 eV per atom and volumes by 1.7% on average. Its competing phases and elements may have used any of our builds. Put on one zero, their energies agreed within 0.13 meV per atom in nine of ten, but about one magnetic run in fifty ended in another state."}}, "run_times": {"relaxation_and_ground_state": ["The learned potential PET-MAD, first guess at the structure, which DFT may not use (12 atoms): 11 s on 4 vCPUs (Intel Xeon).", "Our DFT code, r²SCAN+rVV10 single point (12 atoms, 20 k-points, spin-polarised): 42 s on 4 vCPUs (Intel Xeon).", "Our DFT code, r²SCAN+rVV10 single point, 8 runs (light settings): from 8 s (12 atoms, 80 k-points, spin-polarised) to 1.7 min (24 atoms, 40 k-points, spin-polarised) on 16 vCPUs, summing to 5.5 min.", "Our DFT code, r²SCAN+rVV10 relaxation, 4 runs (12 atoms): from 31 s (200 k-points, 2 steps) to 79 s (80 k-points, spin-polarised, 6 steps) on 16 vCPUs (Intel Xeon), summing to 3.5 min.", "Our DFT code, r²SCAN+rVV10 single point, 21 runs (spin-polarised, light settings): from 26 s (12 atoms, 36 k-points) to 3.6 min (24 atoms, 24 k-points) on 4 vCPUs (Intel Xeon), summing to 41 min.", "Our DFT code, r²SCAN+rVV10 single point, 8 runs (24 atoms, spin-polarised): from 65 s (100 k-points) to 14 min (225 k-points) on 16 vCPUs (Intel Xeon), summing to 31 min.", "Our DFT code, r²SCAN+rVV10 relaxation (24 atoms, 96 k-points, spin-polarised, 4 steps): 6.2 min on 16 vCPUs (Intel Xeon).", "Our DFT code, r²SCAN+rVV10 single point with band energies (24 atoms, 96 k-points, bands at 98 k-points, spin-polarised): 8.4 min on 16 vCPUs (Intel Xeon).", "Our DFT code, r²SCAN+rVV10 single point with density of states (24 atoms, 24 k-points, 192-point k-mesh for the density of states, spin-polarised): 65 s on 16 vCPUs (Intel Xeon).", "Our DFT code, r²SCAN+rVV10+SOC single point with density of states (24 atoms, 24 k-points, 192-point k-mesh for the density of states): 52 min on 16 vCPUs (Intel Xeon).", "Together these used 31 vCPU-hours."]}}